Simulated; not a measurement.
{"formula": "La5ZnGe2", "space_group": "I4/mcm", "property": "a calculation that gave no result", "of": {"calculation": "the spins' linear response", "settings": {"transition": "Curie", "functional": "r2SCAN"}}, "method": {"name": "the spins' linear response, for the crystal as relaxed in r²SCAN", "program": "dft"}, "caution": "The crystal's structure or ground state is in some doubt; see the notes after the results.", "structure": {"cell": {"a": 8.116, "c": 14.261}, "sites": [["La", "4c", 0, 0, 0], ["La", "16l", 0.1774, 0.6774, 0.1466], ["Zn", "4a", 0, 0, 0.25], ["Ge", "8h", 0.3794, 0.8794, 0]], "relaxed_in": "r²SCAN", "starting_structure": "a calculated one from the Alexandria database"}, "ground_state": {"method": "r²SCAN", "program": "dft", "energy_above_hull_meV_per_atom": 70, "magnetic_order": "ferromagnetic", "kind_of_order_is_decided_in_this_method": false}, "notes_on_the_results": {"notes": ["The calculation in r²SCAN gave no ordering temperature. The response couldn't be completed, as happens where a moment dies on the finer mesh or the state is unstable, so there are no values.", "The remaining notes are on the crystal's structure and ground state.", "The magnetic order is undecided, since a rougher run with opposed spins, which are slight within the atomic spheres, ended near or below parallel spins and wasn't followed up. DFT often gives a metal weak moments that the real one lacks, so this one's may not be real."]}, "run_times": {"this_calculation": ["r²SCAN single point (16 atoms, 32 k-points, spin-polarised, light settings): 20 s on 4 vCPUs (AMD EPYC).", "r²SCAN single point with exchange couplings, stopped by an error (16 atoms, 6×6×6 k-mesh, spin-polarised): 82 s on 16 vCPUs (AMD EPYC).", "Together these used 23 vCPU-minutes."]}}